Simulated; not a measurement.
{"series": "Guests making the same hops into vacancies of amorphous Ti₄₂C₁₇N₄₁, in which only the guest changes", "guest": "Nb", "host": "amorphous Ti₄₂C₁₇N₄₁", "what": "One Nb atom on a site of Ti, hopping into a vacancy of that site's element beside it. A real glass needn't diffuse by vacancies, which can close up, above all when it's warm.", "method": "Plane-wave PAW DFT in our DFT code, in neutral cells at the host's own lattice, with a Gaussian smearing of 0.1 eV and no vibrational terms. r²SCAN relaxed the atoms to about 0.025 eV/Å, and ran climbing-image elastic bands to 0.06, at the one k-point (¼, ¼, ¼) and without the program's default test that a top has only one unstable direction. Its energies are single points with a search for lower electronic states, on a shifted 2×2×2 mesh, with a smooth cutoff centred on 510 eV, and are extrapolated to no smearing. PBEsol and RPBE have the same structures, scaled to the host's volume in that functional, with no relaxation or search of their own, so a very low barrier can come out negative. They start from r²SCAN's state, or for a foreign guest from V to Ni afresh, with a moment on it.", "search": "The learned potential PET-MAD-S 1.6 tried 24 random vacancies, each with up to three of its nearest like atoms. 22 stayed open at both ends of a hop with a barrier, and each took its easiest such hop. r²SCAN ran 12 of them for the host's own atom, and these are among those that it confirmed. So they aren't a fair sample of all its sites, and probably favour that atom over a guest. A guest starts from that atom's band. The potential also relaxed three bowed paths for it, and r²SCAN ran the lowest that went another way, if that was about as low. Other neighbours' hops, and the vacancy's way back round the guest, weren't tried.", "definitions": "The substitution energy is that of exchanging a host atom for the guest, with both elements as reservoirs. It and the binding count from any lower state to which the host relaxed once its atom was put back (host_settled_by_eV). A vacancy's formation energy is against its own element too. The binding is positive where the guest makes the vacancy cheaper to form. The barrier is the path's top over its start. The activation over the host's own atom is the guest's barrier, less that atom's on the same hop and less the binding. An element's reference is its crystal, relaxed in each functional: body-centred cubic Nb; hexagonal close-packed Ti. A rate is (kT/h) exp(−barrier/kT), with that prefactor assumed, for a guest that is already at the start. It ignores the hop back, and so is no rate of diffusion. Neighbours lie within 0.45 Å of the sum of the two covalent radii. Charges and volumes are Bader's, and are null where the program warned of unstable basins at or beside the guest, and for Be, whose charges proved erratic. Moments are Hirshfeld's, and in a host that is otherwise no magnet a small one on the cell alone may be an artefact. atoms_near lists those within 3.6 Å of the guest, by their x, y and z from it in Å. band is at the one k-point, and gives each image's distance of the guest from its start in Å, and its energy in eV. Of the other bands, an unfinished one was usually stopped as too high, so its top is no saddle, and one to no well ends under 0.05 eV below its top. band's_warnings are the program's own codes. estimated_change_at_a_relaxed_volume_eV comes from the pressures and the bulk modulus, and isn't included in any value.", "lab_check": "This sort of host hasn't been checked. In metallic glasses, changes between guests in the main method's mean activation over the host's own atom missed those in measured activation energies of diffusion by 105% of their size.", "known_errors": "Sites differ, and one guest's barriers in one host scatter by a median 60% of their mean. A missed path leaves a barrier too high. Twice as many bowed paths from another seed moved 48 barriers by a mean of 0.000 eV (0.0% of their mean size). Going from the one k-point to the mesh moved 1309 barriers of voids and vacancies by a mean of 0.05 eV (5% of their mean size), and a 3×3×3 mesh then moved 16 voids' barriers by a mean of 0.02 eV (1% of their mean size). VASP's r²SCAN, on the same structures, differed from 23 barriers by a mean of 0.005 eV (0.5% of their mean size). The test of a top's order left 13 voids' barriers unchanged, 12 of them in metallic glasses. Three more, in trial cells of nitrides, gave no comparison, as the repeat found a lower start. No larger cell was tried.", "the_host": {"cells": "3 periodic cells with no surface, chosen from four or five for a low energy and no strong Bragg peak, though so small a cell can be partly ordered or demixed. Learned potentials quenched them from the melt (NEP89, under 1 GPa, at about 100 K/ps; PET-MAD-S 1.6 at about 800 K/ps), with springs to keep hot anions from pairing. The learned PET-MAD-S 1.6 annealed each briefly and kept whichever of 380 or more local disturbances, swaps of unlike atoms among them, lowered it, and r²SCAN relaxed it to about zero stress. Such a glass can still settle further, and a deposited film can be more porous, less pure or crystalline.", "atoms_in_a_cell": {"C": 20, "N": 50, "Ti": 50}, "in_r²SCAN_without_spin": {"density_g_cm3": 4.28, "one_cell's_rough_bulk_modulus_GPa": 150, "states_at_the_Fermi_level_per_eV_and_atom": 0.25, "mean_Bader_charges_e": {"C": -0.75, "N": -1.59, "Ti": 1.89}}}, "over_the_hops": {"on_Ti_sites": {"substitution_energy_eV": {"count": 4, "mean": {"r²SCAN": 1.03, "PBEsol": 0.88, "RPBE": 0.92}, "r²SCAN's_range": [0.82, 1.15], "r²SCAN's_standard_error": 0.08, "methods'_agreement_beyond_0.05_eV": {"on_each_member's_sign": {"agree": 4, "disagree": 0}, "on_each_pair's_order": {"agree": 4, "disagree": 0, "too_close_to_tell": 2}}}, "binding_to_the_vacancy_eV": {"count": 4, "mean": {"r²SCAN": 0.08, "PBEsol": 0.08, "RPBE": 0.06}, "r²SCAN's_range": [0.01, 0.17], "r²SCAN's_standard_error": 0.03, "methods'_agreement_beyond_0.05_eV": {"on_each_member's_sign": {"agree": 1, "disagree": 0, "too_close_to_tell": 3}, "on_each_pair's_order": {"agree": 1, "disagree": 2, "too_close_to_tell": 3}}}, "barrier_eV": {"count": 4, "mean": {"r²SCAN": 1.84, "PBEsol": 1.78, "RPBE": 1.73}, "r²SCAN's_range": [1.38, 2.39], "r²SCAN's_standard_error": 0.23, "methods'_agreement_beyond_0.05_eV": {"on_each_member's_sign": {"agree": 4, "disagree": 0}, "on_each_pair's_order": {"agree": 5, "disagree": 0, "too_close_to_tell": 1}}}, "activation_over_the_host's_own_atom_eV": {"count": 4, "mean": {"r²SCAN": 0.35, "PBEsol": 0.32, "RPBE": 0.34}, "r²SCAN's_range": [0.13, 0.63], "r²SCAN's_standard_error": 0.11, "methods'_agreement_beyond_0.05_eV": {"on_each_member's_sign": {"agree": 4, "disagree": 0}, "on_each_pair's_order": {"agree": 5, "disagree": 0, "too_close_to_tell": 1}}}}}, "hops": [{"hop": 1, "cell": 1, "between_sites_of": "Ti", "barrier_eV": {"r²SCAN": 2.39, "PBEsol": 2.4, "RPBE": 2.2}, "end_over_start_eV": {"r²SCAN": -0.1, "PBEsol": -0.18, "RPBE": -0.24}, "substitution_energy_eV": {"r²SCAN": 0.82, "PBEsol": 0.7, "RPBE": 0.75}, "binding_to_the_vacancy_eV": {"r²SCAN": 0.06, "PBEsol": 0.16, "RPBE": 0.03}, "activation_over_the_host's_own_atom_eV": {"r²SCAN": 0.63, "PBEsol": 0.59, "RPBE": 0.6}, "barrier_of_the_host's_own_atom_eV": {"r²SCAN": 1.7, "PBEsol": 1.65, "RPBE": 1.57}, "vacancy's_formation_energy_with_no_guest_eV": {"r²SCAN": 4.59, "PBEsol": 5.22, "RPBE": 3.99}, "log10_of_the_hop's_rate_per_s": {"100 °C": {"r²SCAN": -19.4, "PBEsol": -19.5, "RPBE": -16.9, "spread": 2.6}, "400 °C": {"r²SCAN": -4.8, "PBEsol": -4.8, "RPBE": -3.3, "spread": 1.5}}, "in_r²SCAN": {"with_no_vacancy": {"distance_from_the_site_Å": 0.0, "neighbours": {"C": {"count": 1, "shortest_Å": 2.21, "mean_Å": 2.21}, "N": {"count": 5, "shortest_Å": 2.08, "mean_Å": 2.15}, "Ti": {"count": 7, "shortest_Å": 2.63, "mean_Å": 3.06}}, "charge_e": 2.12, "volume_Å³": 11.3, "moment_μB": 0.0}, "at_the_start": {"neighbours": {"C": {"count": 1, "shortest_Å": 2.11, "mean_Å": 2.11}, "N": {"count": 5, "shortest_Å": 1.93, "mean_Å": 2.22}, "Ti": {"count": 8, "shortest_Å": 2.8, "mean_Å": 3.22}}, "charge_e": 2.24, "volume_Å³": 11.4, "moment_μB": 0.0, "atoms_near": "N -0.86 1.14 1.30; N 1.90 0.52 0.23; C 0.43 -1.46 1.45; N -1.71 0.51 -1.20; N 0.86 0.31 -2.30; N -0.58 -2.13 -1.31; Ti -0.80 -0.52 -2.63; Ti 2.63 -1.14 0.65; Ti -2.49 1.63 0.17; Ti 0.16 -3.01 0.19; N 1.10 3.04 -0.94; Ti 2.50 2.29 0.50; Ti -0.41 3.07 1.48; Ti -1.31 -1.99 2.63"}, "at_the_top": {"neighbours": {"C": {"count": 1, "shortest_Å": 1.91, "mean_Å": 1.91}, "N": {"count": 3, "shortest_Å": 1.93, "mean_Å": 2.1}, "Ti": {"count": 7, "shortest_Å": 2.91, "mean_Å": 3.24}}, "charge_e": 2.14, "volume_Å³": 13.1, "moment_μB": 0.0}, "moving_most_across_the_top": "the guest", "at_the_end": {"neighbours": {"C": {"count": 2, "shortest_Å": 2.13, "mean_Å": 2.2}, "N": {"count": 4, "shortest_Å": 1.89, "mean_Å": 2.21}, "Ti": {"count": 7, "shortest_Å": 2.86, "mean_Å": 3.09}}, "charge_e": 2.16, "volume_Å³": 11.2, "moment_μB": 0.0}, "jump_Å": 2.24, "neighbours_left_behind": 7, "other_atoms_that_moved_over_1_Å": [], "band": [[0.0, 0.0], [0.1, 0.12], [0.5, 0.95], [1.1, 2.36], [1.7, 1.13], [2.1, 0.02], [2.2, -0.13]], "moved_with_spin": false, "rise_in_the_cell's_pressure_from_start_to_top_GPa": 0.65, "estimated_change_at_a_relaxed_volume_eV": {"barrier": -0.04}}}, {"hop": 2, "cell": 2, "between_sites_of": "Ti", "barrier_eV": {"PBEsol": 1.89, "RPBE": 1.92}, "end_over_start_eV": {"r²SCAN": 0.79, "PBEsol": 0.73, "RPBE": 0.58}, "substitution_energy_eV": {"r²SCAN": 1.12, "PBEsol": 0.92, "RPBE": 1.01}, "binding_to_the_vacancy_eV": {"r²SCAN": 0.09, "PBEsol": -0.02, "RPBE": 0.1}, "activation_over_the_host's_own_atom_eV": {"r²SCAN": 0.13, "PBEsol": 0.08, "RPBE": 0.15}, "barrier_of_the_host's_own_atom_eV": {"PBEsol": 1.84, "RPBE": 1.67}, "vacancy's_formation_energy_with_no_guest_eV": {"r²SCAN": 3.32, "PBEsol": 3.8, "RPBE": 2.87}, "log10_of_the_hop's_rate_per_s": {"100 °C": {"r²SCAN": -14.7, "PBEsol": -12.6, "RPBE": -13.0, "spread": 2.1}, "400 °C": {"r²SCAN": -2.2, "PBEsol": -1.0, "RPBE": -1.2, "spread": 1.2}}, "in_r²SCAN": {"with_no_vacancy": {"distance_from_the_site_Å": 0.2, "neighbours": {"C": {"count": 1, "shortest_Å": 2.0, "mean_Å": 2.0}, "N": {"count": 4, "shortest_Å": 1.98, "mean_Å": 2.09}, "Ti": {"count": 10, "shortest_Å": 2.81, "mean_Å": 3.21}}, "charge_e": 2.07, "volume_Å³": 10.9, "moment_μB": 0.0}, "at_the_start": {"neighbours": {"C": {"count": 1, "shortest_Å": 1.99, "mean_Å": 1.99}, "N": {"count": 4, "shortest_Å": 1.96, "mean_Å": 2.07}, "Ti": {"count": 9, "shortest_Å": 2.84, "mean_Å": 3.22}}, "charge_e": 2.19, "volume_Å³": 11.0, "moment_μB": 0.0, "cell's_moment_μB": 0.5, "atoms_near": "N -0.75 -1.49 -1.03; C -1.31 1.30 -0.73; N -1.17 -0.50 1.63; N 1.77 -0.46 1.04; N 1.18 0.56 -1.73; Ti -0.41 0.54 -2.76; Ti -2.33 -1.76 0.28; N 1.20 2.69 0.01; Ti -2.63 0.91 1.07; Ti 0.66 -1.57 2.48; Ti 2.58 1.76 -0.98; N 1.89 -2.31 -1.38; C -2.23 2.26 -0.95; N -0.31 -3.15 1.06; Ti 3.11 -1.19 -0.29; Ti -0.51 3.31 0.58; Ti 0.14 -3.36 -0.89"}, "at_the_top": {"neighbours": {"C": {"count": 1, "shortest_Å": 2.0, "mean_Å": 2.0}, "N": {"count": 4, "shortest_Å": 1.99, "mean_Å": 2.19}, "Ti": {"count": 8, "shortest_Å": 2.75, "mean_Å": 3.18}}, "charge_e": 2.11, "volume_Å³": 11.6, "moment_μB": 0.0, "cell's_moment_μB": 0.4, "atoms_near": "N -1.24 -1.43 0.63; C -1.24 0.39 -1.52; N 1.71 -1.28 -0.06; N -1.54 1.40 0.88; N 1.19 1.79 -1.01; Ti -0.46 2.66 -0.50; Ti -2.85 -0.10 0.03; N 0.59 -1.21 2.62; N 2.01 1.11 1.89; Ti 0.70 -2.57 1.35; N 1.24 -0.27 -2.87; Ti 2.97 -0.34 1.04; C -2.20 1.26 -1.96; N -0.79 -2.46 -2.14; Ti -0.48 -0.62 -3.27; Ti 2.57 0.84 -2.06; Ti 2.35 2.46 0.48; Ti -1.89 -2.89 -0.51; C -0.26 -0.57 3.44; N 0.36 3.29 1.14"}, "moving_most_across_the_top": "the guest", "at_the_end": {"neighbours": {"C": {"count": 2, "shortest_Å": 2.31, "mean_Å": 2.38}, "N": {"count": 5, "shortest_Å": 2.0, "mean_Å": 2.17}, "Ti": {"count": 8, "shortest_Å": 2.87, "mean_Å": 3.14}}, "charge_e": 2.11, "volume_Å³": 11.4, "moment_μB": 0.0, "cell's_moment_μB": 0.6}, "jump_Å": 2.51, "neighbours_left_behind": 8, "other_atoms_that_moved_over_1_Å": [], "band": [[0.0, 0.0], [0.1, 0.06], [0.3, 0.35], [1.4, 2.06], [2.0, 1.35], [2.3, 1.15], [2.3, 1.1], [2.3, 0.86], [2.4, 0.84], [2.5, 0.84], [2.5, 0.79]], "moved_with_spin": false, "rise_in_the_cell's_pressure_from_start_to_top_GPa": -0.17, "estimated_change_at_a_relaxed_volume_eV": {"barrier": 0.0}}}, {"hop": 3, "cell": 2, "between_sites_of": "Ti", "barrier_eV": {"r²SCAN": 1.38, "PBEsol": 1.41, "RPBE": 1.29}, "end_over_start_eV": {"r²SCAN": -0.62, "PBEsol": -0.54, "RPBE": -0.42}, "substitution_energy_eV": {"r²SCAN": 1.05, "PBEsol": 0.9, "RPBE": 0.92}, "binding_to_the_vacancy_eV": {"r²SCAN": 0.17, "PBEsol": 0.13, "RPBE": 0.13}, "activation_over_the_host's_own_atom_eV": {"r²SCAN": 0.4, "PBEsol": 0.4, "RPBE": 0.33}, "barrier_of_the_host's_own_atom_eV": {"r²SCAN": 0.81, "PBEsol": 0.87, "RPBE": 0.83}, "vacancy's_formation_energy_with_no_guest_eV": {"r²SCAN": 4.2, "PBEsol": 4.57, "RPBE": 3.5}, "log10_of_the_hop's_rate_per_s": {"100 °C": {"r²SCAN": -5.7, "PBEsol": -6.1, "RPBE": -4.5, "spread": 1.6}, "400 °C": {"r²SCAN": 2.8, "PBEsol": 2.6, "RPBE": 3.5, "spread": 0.9}}, "in_r²SCAN": {"with_no_vacancy": {"distance_from_the_site_Å": 0.1, "neighbours": {"C": {"count": 2, "shortest_Å": 2.25, "mean_Å": 2.29}, "N": {"count": 5, "shortest_Å": 2.12, "mean_Å": 2.21}, "Ti": {"count": 9, "shortest_Å": 2.71, "mean_Å": 2.98}}, "charge_e": 1.71, "volume_Å³": 11.5, "moment_μB": 0.0}, "at_the_start": {"neighbours": {"C": {"count": 2, "shortest_Å": 2.18, "mean_Å": 2.27}, "N": {"count": 5, "shortest_Å": 2.12, "mean_Å": 2.23}, "Ti": {"count": 8, "shortest_Å": 2.7, "mean_Å": 2.99}}, "charge_e": 1.74, "volume_Å³": 11.9, "moment_μB": 0.0, "atoms_near": "N -1.33 1.63 -0.32; N -0.97 -1.72 0.90; C 1.76 -0.72 -1.08; N -1.46 -0.73 -1.53; N 1.14 -0.97 1.71; C -1.39 -0.73 1.76; N 1.02 1.77 1.21; Ti 0.07 0.62 2.63; Ti 1.02 -2.54 0.22; Ti -1.08 1.28 -2.31; Ti -2.58 0.96 1.09; N 2.70 -1.42 -0.56; Ti -0.47 2.94 0.93; Ti -1.82 -2.46 -0.69; Ti -0.03 -1.62 -2.73; Ti 1.78 0.71 -2.63; N -1.53 2.01 2.35; N -0.20 -3.21 -1.29"}, "at_the_top": {"neighbours": {"C": {"count": 1, "shortest_Å": 2.23, "mean_Å": 2.23}, "N": {"count": 4, "shortest_Å": 2.01, "mean_Å": 2.08}, "Ti": {"count": 8, "shortest_Å": 2.76, "mean_Å": 3.22}}, "charge_e": 1.96, "volume_Å³": 13.0, "moment_μB": 0.0, "atoms_near": "N -1.85 0.71 -0.34; N 0.02 1.55 1.29; N -0.08 -1.31 1.55; C 0.91 -1.14 -1.69; N 1.32 -1.71 -0.61; Ti -1.27 0.15 2.44; Ti -0.32 -2.93 0.08; Ti 0.65 0.27 -3.00; Ti -1.58 2.53 0.80; N 2.91 1.09 0.07; N -2.18 -2.14 0.70; Ti 1.82 2.34 1.10; Ti -2.26 0.61 -2.45; C -2.64 -1.31 1.68; N -0.60 1.92 -2.95"}, "moving_most_across_the_top": "the guest", "at_the_end": {"neighbours": {"C": {"count": 3, "shortest_Å": 2.17, "mean_Å": 2.27}, "N": {"count": 4, "shortest_Å": 2.07, "mean_Å": 2.11}, "Ti": {"count": 7, "shortest_Å": 2.79, "mean_Å": 3.09}}, "charge_e": 2.07, "volume_Å³": 11.2, "moment_μB": 0.0}, "jump_Å": 2.52, "neighbours_left_behind": 9, "other_atoms_that_moved_over_1_Å": [], "band": [[0.0, 0.0], [0.3, 0.44], [0.8, 1.23], [1.3, 1.41], [1.8, 1.28], [2.1, 0.96], [2.5, -0.27], [2.5, -0.54]], "moved_with_spin": false, "rise_in_the_cell's_pressure_from_start_to_top_GPa": 0.42, "estimated_change_at_a_relaxed_volume_eV": {"barrier": -0.02}}}, {"hop": 4, "cell": 3, "between_sites_of": "Ti", "barrier_eV": {"r²SCAN": 1.55, "PBEsol": 1.43, "RPBE": 1.52}, "end_over_start_eV": {"r²SCAN": 0.45, "PBEsol": 0.38, "RPBE": 0.5}, "substitution_energy_eV": {"r²SCAN": 1.15, "PBEsol": 1.01, "RPBE": 0.99}, "binding_to_the_vacancy_eV": {"r²SCAN": 0.01, "PBEsol": 0.05, "RPBE": -0.01}, "activation_over_the_host's_own_atom_eV": {"r²SCAN": 0.25, "PBEsol": 0.23, "RPBE": 0.28}, "barrier_of_the_host's_own_atom_eV": {"r²SCAN": 1.29, "PBEsol": 1.15, "RPBE": 1.25}, "vacancy's_formation_energy_with_no_guest_eV": {"r²SCAN": 3.02, "PBEsol": 3.43, "RPBE": 2.49}, "log10_of_the_hop's_rate_per_s": {"100 °C": {"r²SCAN": -8.1, "PBEsol": -6.4, "RPBE": -7.6, "spread": 1.7}, "400 °C": {"r²SCAN": 1.5, "PBEsol": 2.5, "RPBE": 1.8, "spread": 1.0}}, "in_r²SCAN": {"with_no_vacancy": {"distance_from_the_site_Å": 0.0, "neighbours": {"C": {"count": 3, "shortest_Å": 2.14, "mean_Å": 2.21}, "N": {"count": 4, "shortest_Å": 1.93, "mean_Å": 2.15}, "Ti": {"count": 6, "shortest_Å": 2.8, "mean_Å": 2.97}}, "charge_e": 2.0, "volume_Å³": 11.0, "moment_μB": 0.0, "cell's_moment_μB": 0.6}, "at_the_start": {"neighbours": {"C": {"count": 3, "shortest_Å": 2.16, "mean_Å": 2.26}, "N": {"count": 4, "shortest_Å": 1.92, "mean_Å": 2.13}, "Ti": {"count": 5, "shortest_Å": 2.79, "mean_Å": 2.99}}, "charge_e": 2.12, "volume_Å³": 11.1, "moment_μB": 0.0, "atoms_near": "N -1.79 0.66 -0.18; N 0.83 1.36 -1.13; C 1.23 -0.79 1.59; C -0.89 -1.99 -0.27; N 1.95 -1.09 0.50; N 0.26 1.85 1.43; C -0.64 -1.63 -1.67; Ti -1.02 2.42 -0.95; Ti 1.01 -2.78 -0.31; Ti -2.69 -1.11 -0.72; Ti 2.06 2.20 0.50; Ti 0.73 0.68 2.97"}, "at_the_top": {"neighbours": {"C": {"count": 2, "shortest_Å": 2.17, "mean_Å": 2.22}, "N": {"count": 4, "shortest_Å": 1.94, "mean_Å": 2.18}, "Ti": {"count": 8, "shortest_Å": 2.83, "mean_Å": 3.17}}, "charge_e": 1.99, "volume_Å³": 12.3, "moment_μB": 0.0}, "moving_most_across_the_top": "the guest", "at_the_end": {"neighbours": {"C": {"count": 1, "shortest_Å": 2.42, "mean_Å": 2.42}, "N": {"count": 4, "shortest_Å": 1.95, "mean_Å": 2.07}, "Ti": {"count": 8, "shortest_Å": 2.8, "mean_Å": 3.02}}, "charge_e": 1.74, "volume_Å³": 13.0, "moment_μB": 0.0}, "jump_Å": 2.79, "neighbours_left_behind": 8, "other_atoms_that_moved_over_1_Å": [], "band": [[0.0, 0.0], [0.0, 0.06], [0.1, 0.36], [0.7, 0.76], [1.1, 1.09], [1.4, 1.44], [1.7, 1.55], [2.0, 1.62], [2.5, 0.96], [2.7, 0.63], [2.8, 0.55]], "moved_with_spin": false, "rise_in_the_cell's_pressure_from_start_to_top_GPa": -0.86, "estimated_change_at_a_relaxed_volume_eV": {"barrier": 0.0}}}], "run_times": ["r²SCAN relaxations and elastic bands in our DFT code, for a hop into a vacancy, 4 runs (119 atoms): 29 to 48 s each on one H200.", "searches for lower electronic states, and single points in r²SCAN, PBEsol and RPBE, in our DFT code, 7 runs (119 to 120 atoms): 31 to 98 s each on one H200.", "a search for paths on the learned potential PET-MAD-S 1.6, 4 runs (119 atoms): 744 to 909 s each on 4 vCPUs (AMD EPYC).", "r²SCAN relaxations and elastic bands in our DFT code, for a hop into a vacancy, 4 runs (119 atoms): 32 to 39 s each on one H100.", "searches for lower electronic states, and single points in r²SCAN, PBEsol and RPBE, in our DFT code, 8 runs (119 to 120 atoms): 27 to 130 s each on one H100.", "r²SCAN relaxations in our DFT code, of a guest on the host's site, 4 runs (120 atoms): 108 to 172 s each on 8 vCPUs (AMD EPYC, Intel Xeon).", "r²SCAN relaxation of an element's crystal in our DFT code, 2 runs (1 to 2 atoms): 9 to 12 s each on 8 vCPUs (AMD EPYC).", "PBEsol relaxation of an element's crystal in our DFT code, 2 runs (1 to 2 atoms): 7 to 8 s each on 8 vCPUs (AMD EPYC).", "RPBE relaxation of an element's crystal in our DFT code, 2 runs (1 to 2 atoms): 6 to 8 s each on 8 vCPUs (AMD EPYC)."]}